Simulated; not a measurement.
{"formula": "Na2MnV2Se6", "space_group": "C2/m", "property": "Bader charges", "method": {"name": "r²SCAN, with Bader's analysis of the density", "program": "our DFT code", "known_error": "In our tests on over 100 crystals, our DFT code's and VASP's mean charges of an element differed by 0.01 e in the median, and by about 0.3 e at most, in perchlorates, where our DFT code's match a calculation with all the electrons."}, "notes": ["Sites are numbered by element in the order of the structure's list, and are given only where an element's atoms differ by 0.05 e or more.", "A Bader charge is not an oxidation state: in a salt it's usually smaller, and in an alloy it also counts how the atoms share the space.", "Our own script averages the atoms' charges, and gives any maximum of the density on a bond between two like atoms of a non-metal or metalloid to those atoms.", "Electrons between the atoms, as in an electride, count as an atom's unless the density has a maximum there.", "The remaining notes are on the crystal's structure and ground state.", "r²SCAN can give a metal moments that are too large, or that the real one lacks, and can choose the wrong order."], "caution": "The crystal's structure or ground state is in some doubt; see the notes after the results.", "structure": {"cell": {"a": 6.436, "b": 10.908, "c": 7.246, "beta": 105.65}, "sites": [["Na", "4g", 0, 0.1763, 0], ["Mn", "2c", 0, 0, 0.5], ["V", "4h", 0, 0.3487, 0.5], ["Se", "4i", 0.2662, 0, 0.2849], ["Se", "8j", 0.2202, 0.167, 0.6961]], "relaxed_in": "r²SCAN", "starting_structure": "a calculated one from the Alexandria database"}, "values": {"mean_charges_e": {"Na": 0.86, "Mn": 1.19, "V": 1.41, "Se": -0.95}, "charges_of_unlike_sites_e": {"Se1": -0.92, "Se2": -0.97}, "mean_basin_volumes_Å3": {"Na": 9.7, "Mn": 10.7, "V": 10.6, "Se": 32.1}}, "ground_state": {"method": "r²SCAN", "program": "our DFT code", "energy_above_hull_meV_per_atom": 0, "magnetic_order": "ferromagnetic", "kind_of_order_is_decided_in_this_method": false}, "notes_on_the_results": {"notes": ["The remaining notes are on the crystal's structure and ground state.", "The magnetic order is undecided, since the lowest states are too close to rank with confidence.", "The ground state's bands, in r²SCAN, touch or overlap only slightly, and that functional can close a real gap."]}, "run_times": {"this_property": ["Our DFT code, r²SCAN single point with Bader charges (11 atoms, 384 k-points, spin-polarised): 84 s on 16 vCPUs (Intel Xeon)."]}}